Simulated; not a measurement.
{"formula": "Ca5Ga2Sb6", "space_group": "Pbam", "property": "point defect", "of": {"defect": "C on Sb's site", "site": ["Sb", "4g", 0.1624, 0.8219, 0]}, "method": {"name": "HSE06 supercell at one k-point, with the atoms held where r²SCAN+rVV10 left them after a search in PBEsol, and corrected for its size", "program": "VASP 6.6.1, with our DFT code for the band gap and the permittivities, and pydefect 0.10.1 for the correction"}, "notes": ["Only the nearest neighbours are listed, so longer bonds may be left out.", "A shallow level's depth isn't the hybrid's own, since the model takes its mass and permittivity from the study in r²SCAN.", "The remaining notes are on the crystal's structure and ground state.", "The ground state's band edges weren't searched for again with spin–orbit coupling, so its gap with that may be too wide. The ground state's two gaps alone don't show whether spin–orbit coupling has inverted the bands."], "caution": "Some of these results are doubtful; see the notes after them.", "structure": {"cell": {"a": 12.056, "b": 13.959, "c": 4.439}, "sites": [["Ca", "2a", 0, 0, 0], ["Ca", "4g", 0.0914, 0.2475, 0], ["Ca", "4g", 0.1726, 0.516, 0], ["Ga", "4h", 0.1704, 0.7113, 0.5], ["Sb", "4g", 0.1624, 0.8219, 0], ["Sb", "4h", 0.0242, 0.4002, 0.5], ["Sb", "4h", 0.1553, 0.0922, 0.5]], "relaxed_in": "r²SCAN+rVV10", "starting_structure": "a calculated one from the Materials Project"}, "values": {"host_band_gap_eV": 0.37, "stable_charges": [0, -1], "transition_levels": [{"charges": "0/-1", "above_valence_band_eV": 0.02, "below_conduction_band_eV": 0.35, "kind": "shallow acceptor"}]}, "ground_state": {"method": "r²SCAN+rVV10", "program": "our DFT code", "energy_above_hull_meV_per_atom": 0, "magnetic_order": "none"}, "notes_on_the_results": {"notes": ["Charges from +1 to −1 were calculated, in a supercell of 78 atoms whose images lie 12.1 Å apart. There, at one mean-value k-point, away from Γ, VASP relaxed ten defect structures with PBEsol, and then, with r²SCAN+rVV10, the best at each charge that the defect held. A relaxation stops, often at its first step in the second functional, once it is predicted to gain under 4 meV more in the first or 8 meV in the second, and that gain is counted. One that runs out of steps may have up to 50 meV left. The size correction (after Kumagai and Oba) uses a static permittivity of 17 to 21 by axis, from our DFT code's perturbation theory with r²SCAN. That functional gives this crystal a direct gap of only 0.14 eV, so the permittivity is a rough one, from a coarse k-mesh that avoids the points of high symmetry. Of three sites it is on the one that is lowest at a charge of −1, by 0.13 and 0.47 eV in PBEsol. Its other charges were started only there, and on another site its levels may differ.", "VASP then ran HSE06 on two of the defect's structures and on the perfect cell, with the atoms held. Those are the states that were stable in r²SCAN or might become so, and the hybrid hasn't tested any other charge. The valence-band top is the perfect cell's highest level, moved by r²SCAN's step from its k-point to the true top, and the gap of 0.4 eV is HSE06's by our DFT code. These values leave out spin–orbit coupling, which narrows the ground state's gap by 0.04 eV.", "As the Fermi level rises through the gap, the defect's charge goes from 0 to −1. (0/−1) is shallow: no deeper state of its hole was found, and a hydrogen-like model with a calculated band mass of 0.39 free-electron masses binds it by roughly 0.016 eV. No positive state was found to be stable in the gap.", "Counting from the valence-band top, the study from r²SCAN+rVV10's energies, in the same gap, has (0/−1) shallow, about 0.016 eV from the valence-band top by a hydrogen-like model.", "At a charge of −1, it has 2 Ga at 2.02 Å and 3 Ca at 2.55 to 2.86 Å, where Sb had 2 Ga at 2.71 Å and 3 Ca at 3.14 to 3.21 Å, and lies 0.5 Å off the site, and one Ca atom has moved 0.9 Å towards the defect's site.", "In HSE06 some of the charge is in a band at a charge of 0, so that state is left out.", "These further numbers aren't settled. A state at a charge of 0 isn't counted, since some of the charge is in a band. If it is counted, then by HSE06's own states, at 0 and −1, (0/−1) lies 0.13 eV inside the valence band. The energy of so spread a hole depends on the cell. At its one k-point, the perfect crystal's highest filled level lies 0.29 eV below the valence-band top, and the hole gains up to 0.06 eV by exchange with itself.", "The remaining notes are on the crystal's structure and ground state.", "In r²SCAN+rVV10, a gap as narrow as this crystal's is often half the real one, or less."], "on_the_method": {"known_error": "Only two deep acceptors' levels were checked, which were 0.06 and 0.13 eV deeper than measured."}}, "run_times": {"this_property": ["Our DFT code, r²SCAN single point (26 atoms, 12 k-points): 32 s on 4 vCPUs (AMD EPYC).", "Our DFT code, r²SCAN single point (26 atoms, 81 k-points): 24 s on 16 vCPUs (AMD EPYC).", "Our DFT code, r²SCAN single point with band energies, 4 runs (26 atoms, 40 k-points): from 21 s (bands at 7 k-points) to 43 s (bands at 71 k-points) on 16 vCPUs (AMD EPYC), summing to 1.8 min.", "Our DFT code, HSE06 single point with band energies, 3 runs (26 atoms, 12 k-points): from 6.2 min (bands at 3 k-points) to 8.9 min (bands at 6 k-points) on 32 vCPUs (AMD EPYC), summing to 22 min.", "Our DFT code, r²SCAN single point with band energies (26 atoms, 32 k-points, bands at 4 k-points): 18 s on 16 vCPUs (AMD EPYC).", "Our DFT code, r²SCAN DFPT permittivity and Born charges with their ground state (26 atoms, 12 k-points): 11 min on 16 vCPUs (AMD EPYC).", "Our DFT code, r²SCAN DFPT Γ-point phonons with their ground state (26 atoms, 12 k-points): 43 min on 16 vCPUs (AMD EPYC).", "pydefect, finite-size charge corrections, 10 runs: 2 to 3 s each on 4 vCPUs (AMD EPYC), summing to 25 s.", "Its runs, timed or not, include those on the perfect crystal, and the semilocal search for the defect's structures."]}}